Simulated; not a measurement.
{"formula": "MgZr4", "space_group": "I4/m", "property": "electric field gradients and quadrupole couplings", "method": {"name": "r²SCAN", "program": "dft", "known_error": "In our tests on 74 crystals, none a known magnet or with a U, 83 quadrupole couplings lay typically 10% from the measured ones, but small ones can be far off, and in four salts with nearly degenerate d orbitals Fe's Mössbauer splittings were mostly 1.6 to 3 times too large."}, "notes": ["The gradients are for atoms at rest. Vzz is the tensor's principal value of largest size. A coupling is the size of eQVzz/h, for the isotope's tabulated quadrupole moment Q (Stone, IAEA, INDC(NDS)-0833, 2021).", "The gradients are those of the magnetic state, whose order, uneven filling of the orbitals or slight distortion can give a site a gradient or an asymmetry that the structure's symmetry forbids. Where it makes a site's atoms differ, the largest is given. An NQR line leaves out the hyperfine field of that order, which would split it."], "caution": "Some of these results are doubtful; see the notes after them.", "structure": {"cell": {"a": 7.227, "c": 4.385}, "sites": [["Mg", "2a", 0, 0, 0], ["Zr", "8h", 0.1891, 0.3875, 0]], "relaxed_in": "r²SCAN", "starting_structure": "a calculated one from the Alexandria database"}, "values": {"sites": {"Mg": {"Vzz_1e21_V_per_m2": 0.29, "asymmetry": 0.0, "Vzz_axis": "along c", "isotope": "25Mg", "quadrupole_coupling_size_MHz": 1.4, "highest_NQR_line_MHz": 0.419}, "Zr": {"Vzz_1e21_V_per_m2": -2.34, "asymmetry": 0.32, "isotope": "91Zr", "quadrupole_coupling_size_MHz": 9.97, "highest_NQR_line_MHz": 2.93}}}, "ground_state": {"method": "r²SCAN", "program": "dft", "energy_above_hull_meV_per_atom": 66, "magnetic_order": "ferromagnetic", "kind_of_order_is_decided_in_this_method": false}, "notes_on_the_results": {"notes": ["At Zr, a coarser mesh of k-points may change the gradient by up to a quarter, or by 0.04 × 10²¹ V/m² where it is small.", "The remaining notes are on the crystal's structure and ground state.", "The magnetic order is undecided, since the lowest states are too close to rank with confidence. DFT often gives a metal weak moments that the real one lacks, so this one's may not be real."]}, "run_times": {"this_property": ["r²SCAN single point with electric field gradients, 2 runs (5 atoms, spin-polarised): 33 s (2,048 k-points) and 52 s (4,000 k-points) on 16 vCPUs (AMD EPYC)."]}}